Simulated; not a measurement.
{"formula": "PrFeGe2O7", "space_group": "P2_1/c", "property": "relaxed structure and formation energy", "method": {"name": "r²SCAN+U (U = 2.5 eV on Fe)", "program": "our DFT code", "known_error": "On oxides and halides with a U in our tests, it missed measured formation enthalpies by 0.03 eV per atom and volumes by 1% on average. Its competing phases and elements may have used any of our builds. Put on one zero, their energies agreed within 0.13 meV per atom in nine of ten, but about one magnetic run in fifty ended in another state."}, "notes": ["A learned potential took the relaxation's first steps, and DFT finished it. No distortion of lower symmetry was looked for, except any that an order of spins or orbitals brings, so the crystal may be unstable against one.", "The hull is built from a list of measured and predicted phases of these elements, in the same method. Most of those were relaxed by a learned potential and then loosely by DFT, which in a few left the potential's cell as it was.", "The energies of the metals with a U, and of O₂, F₂ and Cl₂, each have a shift that is fitted to measured formation enthalpies.", "A label such as Ge1 counts that element's sites, in the structure's order.", "The formation energy is relative to double hcp Pr, Fe's fitted energy, diamond Ge and O₂'s fitted energy.", "Our list of phases has no other structure of this formula, so none was compared.", "Pr is calculated as trivalent, with its 4f electrons held in the core, so their moment and levels are left out. Its PAW file is pslibrary's, regenerated with an added f projector that was set by agreement with VASP.", "Holding 4f in the core leaves false steps in formation energy from one lanthanide to the next. In our tests against measurement, and relative to La₂O₃, the sesquioxides in plain r²SCAN are bound too weakly by 0.4 eV for each Pr, 0.25 for Nd and 0.1 for Sm, and too strongly by up to 0.1 for Tb to Er and 0.2 for Tm. Gd's and Lu's, with 4f in the valence, are 0.15 and 0.2 too weak on that scale. The steps are smaller in alloys. The energy above the hull mostly cancels these steps. A frozen 4f shell overstates the lanthanides' contraction. In our r²SCAN tests against measured cells, insulators' volumes were typically 2% too large with Pr or Nd and 1 to 2% too small with Dy to Tm, against 0.5% too large with Y, La or Lu. Pr's filled 4f level can really lie above the anions' bands, and narrow the gap greatly. Pr₂O₃'s measured optical gap is 3.9 eV (quoted by Boust et al., arXiv:2110.00400), while in our test HSE06 gave 5.3 with Pr's 4f shell frozen.", "Its gap is called direct or indirect in the zone of the magnetic cell, which is twice as large as the crystal's primitive cell and folds its bands.", "In our tests on oxides, the gap in r²SCAN with a U missed measured ones by 0.5 eV on average, and was about as often too wide as too narrow.", "r²SCAN+U can choose the wrong magnetic order, or give one to a crystal that really has none."], "values": {"formation_energy_eV_per_atom": -2.335, "energy_above_hull_meV_per_atom": 0, "band_gap_eV": 2.95, "gap_is_direct": true, "least_direct_gap_eV": 2.95, "density_g_per_cm3": 5.37, "volume_Å3_per_atom": 12.77, "magnetic_order_without_4f_moments": "antiferromagnetic", "kind_of_order_is_decided_in_this_method": true, "net_moment_without_4f_moments_μB_per_formula_unit": 0.0, "dimensions_of_bonding": 3, "is_polar": false, "nearest_neighbours_Å": {"Ge–O": 1.71, "Fe–O": 1.9, "Pr–O": 2.39}, "neighbours": {"Pr": "9 O at 2.39 to 2.70 Å", "Fe": "5 O at 1.90 to 2.03 Å", "Ge1 and Ge2": "4 O at 1.71 to 1.80 Å [GeO₄ tetrahedron, angles 94 to 124°]", "O1": "1 Ge at 1.78 Å, 1 Fe at 1.97 Å (Ge–O–Fe 128°) and 2 Pr at 2.56 and 2.67 Å", "O2, O3, O4 and O7": "1 Ge at 1.74 to 1.76 Å, 1 Fe at 1.90 to 2.03 Å (Ge–O–Fe 123 to 141°) and 1 Pr at 2.40 to 2.67 Å", "O5": "2 Ge at 1.78 and 1.80 Å (126° apart) and 1 Pr at 2.70 Å", "O6": "1 Ge at 1.71 Å and 2 Pr at 2.39 and 2.47 Å"}, "shortest_distances_of_other_pairs_Å": {"Ge–Ge": 3.2, "Pr–Ge": 3.26, "Fe–Ge": 3.31, "Pr–Fe": 3.44}, "lowest_mixture_of_other_formulas": [{"formula": "Pr2Ge2O7", "space_group": "P1", "share_of_atoms": 0.5, "formation_energy_eV_per_atom": -2.845, "structure_is_by_analogy": true}, {"formula": "GeO2", "space_group": "P4_2/mnm", "share_of_atoms": 0.273, "formation_energy_eV_per_atom": -1.917, "structure_is_from": "the Materials Project"}, {"formula": "Fe2O3", "space_group": "R-3c", "share_of_atoms": 0.227, "formation_energy_eV_per_atom": -1.703, "structure_is_from": "the Materials Project"}], "energy_above_that_mixture_meV_per_atom": -3}, "structure": {"cell": {"a": 7.285, "b": 6.654, "c": 13.047, "beta": 117.31}, "sites": [["Pr", "4e", 0.237, 0.1471, 0.4764], ["Fe", "4e", 0.2124, 0.103, 0.7323], ["Ge", "4e", 0.2157, 0.6574, 0.4603], ["Ge", "4e", 0.2959, 0.5898, 0.72], ["O", "4e", 0.0091, 0.668, 0.9228], ["O", "4e", 0.1532, 0.6872, 0.1858], ["O", "4e", 0.2071, 0.0455, 0.8741], ["O", "4e", 0.2172, 0.1064, 0.2795], ["O", "4e", 0.2519, 0.5033, 0.5795], ["O", "4e", 0.4099, 0.6761, 0.9843], ["O", "4e", 0.4369, 0.1263, 0.6963]], "relaxed_in": "r²SCAN+U (U = 2.5 eV on Fe)", "before_relaxation": {"source": "a calculated one from the Materials Project", "space_group": "P2_1/c", "cell": {"a": 7.371, "b": 6.706, "c": 13.183, "beta": 117.37}, "sites": [["Pr", "4e", 0.2394, 0.1475, 0.476], ["Fe", "4e", 0.212, 0.1009, 0.7317], ["Ge", "4e", 0.2164, 0.6583, 0.4601], ["Ge", "4e", 0.2976, 0.5888, 0.7205], ["O", "4e", 0.0106, 0.6651, 0.9234], ["O", "4e", 0.1536, 0.6884, 0.1866], ["O", "4e", 0.208, 0.0465, 0.8745], ["O", "4e", 0.2188, 0.1091, 0.2795], ["O", "4e", 0.2543, 0.5025, 0.5795], ["O", "4e", 0.4092, 0.674, 0.9828], ["O", "4e", 0.4352, 0.1244, 0.6946]]}}, "notes_on_the_results": {"notes": ["Through its 9 O, Pr shares edges with 2 Pr, 3 Fe and 2 Ge, and corners with 6 Ge. Through its 5 O, Fe shares edges with 3 Pr, and corners with 5 Ge. Through its 4 O, Ge1 shares edges with 2 Pr, and corners with 2 Pr, 2 Fe and 1 Ge (Ge–O–Ge 126°). Through its 4 O, Ge2 shares corners with 4 Pr, 3 Fe and 1 Ge (Ge–O–Ge 126°).", "The relaxed crystal is itself among the listed phases, one from the Materials Project, and the Materials Project or the COD lists a sample in its space group.", "Occupations of the d shells' natural orbitals, out of 1 for each spin, with U = 2.5 eV on Fe: Fe, majority 1.00 × 2, 0.99 × 3 and minority 0.26, 0.19, 0.14, 0.10, 0.08."]}, "run_times": {"relaxation_and_ground_state": ["The learned potential PET-OMat, first guess at the structure, which DFT may not use (44 atoms): 8 s on 4 vCPUs (AMD EPYC).", "Our DFT code, r²SCAN+U single point, 21 runs (spin-polarised): from 13 s (44 atoms, 18 k-points, light settings) to 2.2 min (88 atoms, 36 k-points) on 16 vCPUs (AMD EPYC), summing to 12 min.", "Our DFT code, r²SCAN+U single point (44 atoms, 18 k-points, light settings): 30 s on 4 vCPUs (AMD EPYC).", "Our DFT code, r²SCAN+U relaxation, 2 runs (44 atoms, 18 k-points, spin-polarised): 31 s (5 steps) and 50 s (7 steps) on 16 vCPUs (AMD EPYC).", "Our DFT code, r²SCAN+U search for the lowest filling of the orbitals (44 atoms, 9 k-points, spin-polarised, light settings): 2.1 min on 4 vCPUs (AMD EPYC).", "Our DFT code, r²SCAN+U single point with band energies, 3 runs (88 atoms, 36 k-points, spin-polarised): from 2.5 min (bands at 15 k-points) to 4.9 min (bands at 68 k-points) on 16 vCPUs (AMD EPYC), summing to 12 min.", "Together these used 6.9 vCPU-hours."]}}